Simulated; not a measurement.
{"title": "On amorphous SiO₂ with 1.4 free OH per nm², Zn(CH₃)₂ converts the oxide: one Si atom leaves with CH₃ ligands, and the rest of the reagent stays", "sort": "conversion", "process": "A model of a step in thermal atomic layer etching. Materials and reagents are varied systematically, so this pair needn't be a known or workable etch.", "surface": "amorphous SiO₂ with 1.4 free OH per nm². The reacting atom is one of the top Si atoms, chosen for its low coordination. It starts with 4 O as neighbours.", "notation": "Each energy is that of its equation's right side less the left, so it's negative where energy is released. What isn't in square brackets is a gas.", "series": [{"series": "On oxides, Zn(CH₃)₂ converts the oxide: a metal atom leaves with CH₃ ligands, and the rest of the reagent stays", "what_changes": "the surface", "here": "amorphous SiO₂ with 1.4 free OH per nm²"}, {"series": "On amorphous SiO₂ with 1.4 free OH per nm², a reagent converts the oxide: one Si atom leaves with CH₃ ligands, and the rest of the reagent stays", "what_changes": "the reagent", "here": "Zn(CH₃)₂"}], "method": {"slab": "The slab was cut from a glass that the learned potential PET-MAD-S 1.6 quenched from the melt, and that r²SCAN+rVV10 relaxed to zero stress. Its lower part is held, and the cut bonds there are capped with H or OH. That potential chose which silanols to condense, and annealed the top, and r²SCAN+rVV10 then chose among several forms. For this record DFT relaxed all but the 34 held atoms of the slab's 95 (Si₂₉H₈O₅₈), in a periodic cell of 12.05 by 12.04 Å at 91° (1.45 nm²) that is 30 Å high.", "dft": "Plane-wave PAW DFT in our DFT code, with a cutoff of 570 eV (around which the plane waves fade out), the Γ point alone, Gaussian smearing of 0.02 eV and a dipole correction. Each gas is one molecule in a box, at the same cutoff. Structures were converged on r²SCAN+rVV10's own forces, to 0.03 eV/Å unless a doubt says otherwise, by our optimiser, in which a learned potential only chooses the next point. Each energy is then a single point with a search for lower electronic states, magnetic ones included. The values in HSE06-D3(BJ), rev-vdW-DF2, RPBE and ωB97M-V are such single points on r²SCAN+rVV10's structures, and not those methods' own minima or saddles. RPBE has no dispersion term, so can put a state that dispersion binds, as it does a large adsorbed molecule, far too high.", "search": "Each changed surface was searched with the potential PET-MAD-S 1.6, learned from r²SCAN without spin, with D3(BJ) added, in 624 relaxations from random starts, short hot dynamics, ligands placed anew and hops of anions. Only forms in which every ligand is whole and bonded to some metal atom or the new centre, and no other metal atom has moved by over 1.6 Å, were counted. None was counted in which a bridge between two other Si has opened. Those counts include a deeper search, from new starts and with more moves of anions, for the surface with 2 Zn in place of its Si atom. Molecules' shapes and spins were searched with the learned potential OrbMol-v2. DFT relaxed the lowest one or few of each, and its own lowest is given. A lower form may exist."}, "known_errors": ["This sort of step hasn't been checked against measurements on surfaces.", "A search with twice the effort and another seed led DFT to a form of one of the changed surfaces over 0.1 eV lower in 11 of 46 repeated cases (by up to 1.33 eV). Those repeats were made without any deeper search. On halides, slabs with 1.5 to 2.1 times the atoms changed 12 cases' energies by 0.076 eV on average (2.1% of their mean size), and by at most 0.22. VASP, on the same structures and where it found the same total moments, changed 26 cases' energies by 0.035 eV on average (1.3% of their mean size), and by at most 0.18. A finer k-mesh changed 24 cases' energies by 0.007 eV on average (0.2% of their mean size), and by at most 0.08.", "With two or more ligands on the atom, one search alone can miss a far lower form. ", "Molecules and crystals passed our check of the changes between like cases, against measured or tabulated enthalpies, which include the vibrations that these energies lack. r²SCAN+rVV10's mean errors, with their shares of the enthalpies' mean size, were 0.17 eV (5%) for 19 sublimations of halides, 0.10 eV (9%) for 13 gaseous dimers and adducts, 0.31 eV (33%) for 9 gas reactions that each exchange two to four F for Cl (half of it from InF₃ alone) and 0.33 eV (35%) for 4 reactions that form gaseous acetylacetonates. In the first two groups its values mostly lie above the enthalpies. On r²SCAN+rVV10's structures the four shares were 4, 8, 50 and 52% in HSE06-D3(BJ); 11, 10, 39 and 46% in rev-vdW-DF2; 43, 42, 41 and 53% in RPBE; 4, 5, 35 and 24% in ωB97M-V.", "Energies are electronic ones, extrapolated to no smearing, with no zero-point, thermal or entropy terms and no spin–orbit coupling. They hold for this slab and coverage, and the slab's size wasn't varied for this case.", "These are differences between minima. No barrier was calculated, nor any decomposition of the ligands, and each gas is the one written molecule, though some would condense or form larger ones.", "A conversion counts from the free reagent and the bare surface, so it includes the binding of all that stays. The merely adsorbed reagent may lie far lower, so a negative value doesn't show that the oxide is etched."], "doubts": ["This is one patch of 1.5 nm² of one glass, whose sites differ from each other and from other patches'. It has strained small rings, and hollows about 5 Å deep. Its two silanols are a vicinal pair, with no hydrogen bond. One top Si is strongly flattened, and may be unusually reactive.", "The reacting Si is in a strained three-membered ring, so it's probably more reactive than most of a silica surface."], "values": [{"quantity": "energy of the conversion", "definition": "[the starting surface] + 2 Zn(CH₃)₂ → [the surface with 2 Zn in place of its Si atom] + Si(CH₃)₄", "eV": {"r²SCAN+rVV10": -0.33, "HSE06-D3(BJ)": -0.31, "rev-vdW-DF2": 0.13, "RPBE": 0.95, "ωB97M-V": -0.24}, "agreement": "The 4 methods with dispersion disagree on the sign, and span 0.46 eV, or 139% of r²SCAN+rVV10's value. RPBE, without dispersion, has the opposite sign to r²SCAN+rVV10."}], "states": {"about": "All of these are r²SCAN+rVV10's, unless a key names another method. An atom's number is its place in the cell, and a bonded neighbour is any atom within about 1.3 times the sum of the covalent radii. A slab's gap and edges are those of the whole thin slab at its k-points, surface states and underside included, so they aren't the material's own. Where a molecule has no bound empty level, its LUMO is a state of its box. The dipole is the whole cell's, and is positive where its positive end is on top. Numbers differ from state to state. Positions are those of the reacting atom, its ligands and their bonded neighbours, or of the atoms around a vacancy, with the vacuum along +z.", "each": [{"state": "the starting surface", "formula": "Si₂₉H₈O₅₈", "bonded_neighbours_Å": {"Si79": "O94 1.62, O70 1.62, O68 1.65, O80 1.67"}, "bonds_that_tie_it_to_the_surface_Å": {"Si79": [1.62, 1.65, 1.67]}, "bader_charges_e": {"Si79": 3.34}, "gap_eV": {"r²SCAN+rVV10": 5.78, "HSE06-D3(BJ)": 6.88}, "band_edges_from_the_vacuum_eV": {"r²SCAN+rVV10": {"highest_filled": -7.85, "lowest_empty": -2.07}, "HSE06-D3(BJ)": {"highest_filled": -8.77, "lowest_empty": -1.89}}, "dipole_e_Å": -0.31, "positions_Å": "O68 11.74 6.12 13.35; O70 9.80 6.16 15.10; Si79 11.40 6.35 14.95; O80 12.15 7.78 15.38; O94 12.05 5.18 15.87"}, {"state": "Zn(CH₃)₂", "formula": "ZnC₂H₆", "bonded_neighbours_Å": {"Zn1": "C2 1.91, C6 1.91"}, "bader_charges_e": {"Zn1": 0.8, "C6": -0.37}}, {"state": "the surface with 2 Zn in place of its Si atom", "formula": "Zn₂Si₂₈H₈O₅₈", "other_starts_relaxed_by_dft_lie_higher_by_eV": [0.06, 0.06, 0.06, 0.15], "bonded_neighbours_Å": {"Zn95": "O79 1.93, O68 1.95, O93 2.06, O70 2.13", "Zn96": "O93 1.88, O70 1.93, O65 2.02"}, "bonds_that_tie_it_to_the_surface_Å": {"Zn95": [1.93, 1.95, 2.06, 2.13], "Zn96": [1.88, 1.93, 2.02]}, "bader_charges_e": {"Zn95": 1.37, "Zn96": 1.36}, "gap_eV": {"r²SCAN+rVV10": 4.16, "HSE06-D3(BJ)": 5.33}, "band_edges_from_the_vacuum_eV": {"r²SCAN+rVV10": {"highest_filled": -6.98, "lowest_empty": -2.83}, "HSE06-D3(BJ)": {"highest_filled": -7.87, "lowest_empty": -2.54}}, "dipole_e_Å": -0.74, "positions_Å": "O65 10.34 1.88 13.39; O68 11.53 6.04 13.02; O70 9.49 5.15 15.03; O79 12.27 7.74 15.57; O93 11.86 4.21 15.44; Zn95 11.36 6.15 14.96; Zn96 10.31 3.44 14.69"}, {"state": "Si(CH₃)₄", "formula": "SiC₄H₁₂", "bonded_neighbours_Å": {"Si1": "C6 1.87, C10 1.87, C14 1.87, C2 1.87"}, "bader_charges_e": {"Si1": 2.94, "C2": -0.72, "C6": -0.72, "C10": -0.72, "C14": -0.72}, "homo_lumo_gap_eV": {"r²SCAN+rVV10": 7.11, "HSE06-D3(BJ)": 7.4}, "positions_Å": "Si1 8.37 8.55 8.74; C2 8.54 8.53 6.88; H3 8.97 9.46 6.51; H4 9.18 7.71 6.54; H5 7.56 8.41 6.40; C6 7.63 6.93 9.32; H7 6.64 6.77 8.89; H8 8.25 6.08 9.03; H9 7.52 6.90 10.41; C10 7.26 9.96 9.26; H11 7.67 10.92 8.94; H12 6.26 9.86 8.82; H13 7.14 10.00 10.35; C14 10.06 8.77 9.52; H15 10.74 7.96 9.23; H16 10.52 9.70 9.20; H17 10.01 8.78 10.61"}]}, "run_times": ["r²SCAN+rVV10 relaxation in our DFT code, with the learned potential PET-MAD choosing the steps, 6 runs (95 to 96 atoms): 60 to 257 s each on 16 vCPUs (AMD EPYC, Intel Xeon).", "r²SCAN+rVV10 single point in our DFT code, with a search for lower electronic states, 6 runs (95 to 96 atoms): 55 to 150 s each on 16 vCPUs (AMD EPYC, Intel Xeon).", "search for low forms with the learned potential PET-MAD and D3(BJ), 5 runs (95 to 98 atoms): 3,860 to 6,068 s each on 16 vCPUs (AMD EPYC, Intel Xeon).", "rev-vdW-DF2 single point in our DFT code, with a search for lower electronic states, 2 runs (95 to 96 atoms): 63 to 82 s each on 16 vCPUs (AMD EPYC, AMD EPYC 9755).", "RPBE single point in our DFT code, with a search for lower electronic states, 2 runs (95 to 96 atoms): 34 to 54 s each on 16 vCPUs (AMD EPYC, AMD EPYC 9755).", "HSE06-D3(BJ) single point in our DFT code, with a search for lower electronic states (95 atoms): 17 s on one H200.", "ωB97M-V single point in our DFT code, with a search for lower electronic states (95 atoms): 24 s on one H200.", "search for a molecule's low forms with the learned potential OrbMol-v2, 2 runs (9 to 17 atoms): 13 to 34 s each on 8 vCPUs (AMD EPYC, Intel Xeon).", "r²SCAN+rVV10 relaxation of a molecule in our DFT code, with the learned potential OrbMol-v2 choosing the steps, 2 runs (9 to 17 atoms): 20 to 21 s each on 16 vCPUs (AMD EPYC).", "r²SCAN+rVV10 single point of a molecule in our DFT code, with a search for lower electronic states, 2 runs (9 to 17 atoms): 43 to 65 s each on 8 vCPUs (AMD EPYC).", "rev-vdW-DF2 single point of a molecule in our DFT code, with a search for lower electronic states, 2 runs (9 to 17 atoms): 28 to 41 s each on 8 vCPUs (AMD EPYC).", "RPBE single point of a molecule in our DFT code, with a search for lower electronic states, 2 runs (9 to 17 atoms): 15 to 24 s each on 8 vCPUs (AMD EPYC).", "HSE06-D3(BJ) single point of a molecule in our DFT code, with a search for lower electronic states (9 atoms): 36 s on 8 vCPUs (AMD EPYC).", "a run of our DFT code that needed more memory (9 atoms): 50 s on 8 vCPUs (AMD EPYC).", "ωB97M-V single point of a molecule in our DFT code, with a search for lower electronic states, 2 runs (9 to 17 atoms): 18 s each on one H200.", "HSE06-D3(BJ) single point in our DFT code, with a search for lower electronic states (96 atoms): 14 s on one H100.", "ωB97M-V single point in our DFT code, with a search for lower electronic states (96 atoms): 33 s on one H100.", "HSE06-D3(BJ) single point of a molecule in our DFT code, with a search for lower electronic states (17 atoms): 10 s on one H200."]}